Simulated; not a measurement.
{"material": "amorphous Al₆₁Sr₂₅Ti₁₄ oxide", "nominal_atomic_percent": {"Al": 24.95, "O": 59.1, "Sr": 10.22, "Ti": 5.73}, "how_its_cells_were_made": "The learned potential PET-MAD-S 1.6 cooled 6 melts of about 100 atoms (starting temperature 2900 to 3800 K) at 64 to 84 K/ps, with its pressure corrected to DFT's, to 45% of their starting temperature, and then to 300 K in a few ps. VASP, in r²SCAN+rVV10 without spin, then relaxed each glass's atoms and volume at 0 K. Springs kept the hot anions from pairing. So fast a quench leaves more disorder than a real glass has, and the composition may really crystallise or unmix.", "cell": "Number 6 of 6. One cell's values scatter about the glass's.", "atoms_in_the_cell": {"Al": 26, "O": 59, "Sr": 10, "Ti": 5}, "structure": {"method": "A learned potential's quench, last relaxed in r²SCAN+rVV10 by our DFT code.", "cubic_cell_side_angstrom": 10.88, "positions_angstrom": {"Al": [[9.94, 8.47, 8.43], [0.41, 2.29, 4.88], [1.46, 6.11, 0.76], [9.29, 3.14, 6.79], [8.59, 8.52, 1.83], [1.81, 7.31, 3.99], [6.75, 9.92, 4.0], [3.02, 1.45, 5.52], [4.61, 4.98, 0.98], [6.78, 6.48, 1.77], [0.75, 3.27, 2.07], [7.95, 6.08, 7.39], [0.51, 8.7, 1.95], [7.57, 4.22, 0.66], [3.72, 7.89, 1.48], [0.72, 10.38, 4.72], [2.77, 3.5, 10.59], [1.67, 7.12, 7.01], [1.46, 3.82, 7.5], [5.63, 2.13, 10.83], [6.16, 4.29, 3.62], [10.6, 10.04, 10.71], [5.2, 1.59, 4.27], [7.11, 7.16, 4.73], [10.09, 7.74, 5.52], [5.62, 10.31, 1.61]], "O": [[4.13, 3.86, 5.41], [9.91, 9.85, 1.66], [4.71, 1.1, 5.95], [7.8, 7.33, 3.11], [1.95, 5.41, 7.11], [4.98, 6.68, 1.78], [0.53, 0.95, 3.65], [8.93, 9.69, 7.58], [10.1, 9.45, 5.12], [4.83, 0.85, 0.81], [7.28, 2.54, 0.34], [1.82, 2.56, 0.86], [1.8, 2.55, 6.2], [4.5, 3.42, 10.82], [10.68, 0.83, 6.02], [10.22, 0.76, 10.12], [1.31, 3.46, 3.73], [9.95, 2.9, 1.89], [0.16, 6.82, 4.4], [2.13, 3.18, 9.02], [3.59, 8.04, 10.63], [3.05, 10.55, 9.31], [10.11, 7.43, 1.61], [8.5, 6.95, 5.83], [9.83, 3.23, 5.12], [3.48, 1.9, 3.84], [2.02, 7.36, 1.96], [0.55, 9.44, 8.98], [5.71, 1.41, 9.2], [7.88, 0.05, 4.84], [10.69, 3.3, 7.84], [2.51, 7.75, 5.57], [2.84, 5.8, 3.92], [1.29, 9.53, 0.54], [4.21, 9.38, 2.11], [0.48, 6.72, 10.29], [9.39, 8.84, 10.15], [8.89, 6.91, 8.71], [6.48, 2.75, 4.33], [2.94, 5.23, 0.3], [6.26, 6.41, 7.56], [8.95, 5.05, 10.85], [6.14, 8.6, 4.95], [2.21, 10.78, 5.68], [5.61, 0.21, 3.35], [10.88, 7.64, 7.1], [7.37, 4.79, 2.37], [2.74, 7.96, 8.13], [6.2, 5.69, 4.64], [8.39, 1.58, 7.19], [0.58, 4.92, 1.56], [6.23, 5.31, 0.24], [8.12, 4.35, 7.21], [4.66, 4.15, 2.61], [6.11, 9.79, 10.8], [5.55, 9.66, 8.29], [7.3, 9.74, 2.29], [1.31, 9.14, 3.49], [7.74, 7.44, 0.63]], "Sr": [[4.32, 6.07, 6.17], [2.59, 0.41, 2.03], [7.98, 0.18, 9.36], [8.94, 1.04, 2.72], [4.16, 9.47, 6.33], [6.02, 7.52, 9.64], [1.05, 0.83, 8.17], [9.72, 5.13, 3.33], [10.39, 3.15, 10.3], [6.14, 2.84, 7.02]], "Ti": [[2.28, 8.89, 9.62], [4.93, 10.62, 9.6], [9.51, 6.81, 10.61], [3.18, 4.05, 3.92], [9.05, 0.02, 6.23]]}}, "density": {"method": "The volume that VASP's r²SCAN+rVV10 gave after the learned potential's quench.", "known_error": "It was 4% from the measured density (root mean square) in 45 oxide glasses and dense films.", "g_per_cm3": 3.56}, "thermal_conductivity": {"method": "Calculated by the harmonic theory of Allen and Feldman, in r²SCAN+rVV10 without spin, by our plane-wave PAW DFT code. That relaxed the cell's atoms again at its volume, to 0.003 eV/Å, and found its force constants by perturbation theory, at 500 eV and Γ. They were interpolated to 4×4×4 wavevectors, with the long-ranged forces of the Born charges. A mode's diffusivity sums its couplings to the others by the heat flux, and we gave that sum's delta function a Gaussian's standard deviation of 1.3 meV, which is four spacings of the lower half of the modes. The modes have Bose–Einstein statistics, and the structure is frozen at every temperature. Anharmonicity, the long free paths of sound waves, any electrons' heat and a film's interfaces are left out.", "known_error": "It usually reads low, and it failed its check on films. For about 55 bulk oxide glasses at room temperature, it gave a median 0.8 of the measured value, and 0.65 to 1.1 for eight in ten. About a quarter of those were measured as diffusivities, which we multiplied by our own heat capacities. For 19 oxide and nitride films the median was 0.8 too, but that range was 0.5 to 1.6, and it predicted the changes between one laboratory's films no better than assuming none. In–Zn and In–Ga–Zn oxides read 0.45 to 0.75, and no oxide of Hf or Zr could be checked. Other temperatures are nearly unchecked, and the cold values can be much lower still, as Si₃N₄'s was at 100 K.", "at_300_k_w_per_m_k": 0.941, "along_x_y_and_z_at_300_k_w_per_m_k": [0.909, 1.02, 0.889], "by_temperature_w_per_m_k": {"100 K": 0.428, "150 K": 0.619, "200 K": 0.76, "250 K": 0.864, "300 K": 0.941, "400 K": 1.04, "500 K": 1.1, "600 K": 1.13}}, "dielectric_response": {"method": "Perturbation theory in r²SCAN+rVV10 by our DFT code, on a shifted 2×2×2 mesh, with the ions' part from the harmonic modes at Γ. One soft mode can dominate that part in a cell.", "known_error": "These weren't themselves checked against measurements. In 356 oxide cells both constants were a median 2% above those of a method in VASP, whose static constant erred by about 25% against measured oxides. That one was 1.6 to 1.8 times too high for five of nine films with much La or Zr, and only 0.4 to 0.6 of the four highest measured constants, those of Nb₂O₅, SrTa₂O₆, LaLuO₃ and a bismuth borate.", "electronic_dielectric_constant": 3.04, "static_dielectric_constant": 9.56, "mean_born_charges_e": {"Al": 2.69, "O": -1.94, "Sr": 2.47, "Ti": 3.94}}, "run_times": ["r²SCAN+rVV10 relaxation, perturbation theory with a field and Allen–Feldman sums in our DFT code (100 atoms): 402 s on 16 vCPUs (AMD EPYC)."]}